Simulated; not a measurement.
{"formula": "Sc2MoMn3", "space_group": "C2/m", "property": "magnetic moments under pressure", "method": {"name": "r²SCAN, from cells of slightly less and more volume with the shape and atoms relaxed, at 0 K", "program": "dft", "known_error": "In our tests of r²SCAN on three strongly magnetic metals, the net moment's fall with pressure was within 12% of the measured one in two of them, but three times too small in YFe₂, and in 29 crystals whose d ln m/d ln V was 1 or more, another meta-GGA found no magnetic order in half, and typically differed by a factor of two in the rest."}, "notes": ["r²SCAN can give V, Cr or Mn moments that are too large, or that the real metal lacks, and may then make it far too soft. In one test, on ten metals in which a third or more of the atoms were of those elements and had at least 1 μB, three bulk moduli were 24 to 43% below the measured ones, and the rest within 18%.", "The remaining notes are on the crystal's structure and ground state.", "r²SCAN can give a metal moments that are too large, or that the real one lacks, and can choose the wrong order.", "r²SCAN's large moments on Mn made several metals' volumes over 5% too large in our tests."], "caution": "The crystal's structure or ground state is in some doubt; see the notes after the results.", "structure": {"cell": {"a": 9.134, "b": 5.228, "c": 5.15, "beta": 124.24}, "sites": [["Sc", "4i", 0.3751, 0, 0.6267], ["Mo", "2a", 0, 0, 0], ["Mn", "2c", 0, 0, 0.5], ["Mn", "4e", 0.25, 0.25, 0]], "relaxed_in": "r²SCAN", "starting_structure": "a calculated one from the Alexandria database"}, "values": {"log_moment_slope_with_log_volume": 1.5, "hydrostatic_bulk_modulus_GPa": 75.7}, "ground_state": {"method": "r²SCAN", "program": "dft", "energy_above_hull_meV_per_atom": 71, "magnetic_order": "antiferromagnetic"}, "notes_on_the_results": {"notes": ["With 2% less and more volume (steps of 0.02 in ln V), and the shape and atoms relaxed, in the same magnetic order, the pressure changes by +1.56 and −1.46 GPa, which is a bulk modulus of 75.7 GPa. Each 1% of volume changes a by 0.39%, b by 0.32% and c by 0.33%, and the angles too.", "The integral of the spin density's size, which is 2.01 μB per atom, changes by −3.09% when squeezed and by +2.93% when stretched, so d ln m/d ln V is 1.50.", "The remaining notes are on the crystal's structure and ground state.", "In its magnetic order, a distortion shifts atoms by up to 0.06 Å, which is averaged out in the structure that is given."]}, "run_times": {"this_property": ["r²SCAN relaxation in a fixed cell, 7 runs (12 atoms, 480 k-points, spin-polarised): from 97 s (5 steps) to 3.0 min (4 steps) on 16 vCPUs, summing to 16 min."]}}